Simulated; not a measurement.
{"formula": "HfS2", "space_group": "Fd-3m", "property": "elastic stiffness", "method": {"name": "r²SCAN, from the stresses under strains of about 1% with the atoms relaxed, at 0 K", "program": "dft", "known_error": "In our tests of r²SCAN on semiconductors and insulators without moments, the bulk modulus was typically 6% from the measured one (167 crystals), and the shear modulus 4%, mostly too high (57)."}, "notes": ["The constants are the independent ones, in Voigt's notation.", "The first three moduli are a polycrystal's, as Hill's means of Reuss's and Voigt's bounds, and they give the sound speeds and the Debye temperature. The hydrostatic bulk modulus is a single crystal's, in the limit of zero pressure. The minimum conductivity is Cahill's estimate of what vibrations alone would carry in the same solid fully disordered, at high temperature, and isn't the crystal's.", "An elastically stable crystal can still have unstable vibrations.", "The values leave out spin–orbit coupling."], "structure": {"origin_choice": 2, "cell": {"a": 10.359}, "sites": [["Hf", "16c", 0, 0, 0], ["S", "32e", 0.246, 0.246, 0.246]], "relaxed_in": "r²SCAN", "starting_structure": "a calculated one from the Alexandria database"}, "values": {"bulk_modulus_GPa": 47.9, "shear_modulus_GPa": 33.2, "young_modulus_GPa": 80.9, "poisson_ratio": 0.22, "elastically_stable": true, "elastic_constants_GPa": {"C11": 79.4, "C12": 32.2, "C44": 41.7}, "density_g_per_cm3": 5.8, "hydrostatic_bulk_modulus_GPa": 47.9, "bulk_modulus_bounds_GPa": [47.9, 47.9], "shear_modulus_bounds_GPa": [31.9, 34.5], "universal_anisotropy_index": 0.4, "bulk_over_shear_modulus": 1.44, "young_moduli_along_x_y_z_GPa": [60.8, 60.8, 60.8], "linear_compressibilities_along_x_y_z_per_TPa": [6.95, 6.95, 6.95], "longitudinal_sound_speed_km_per_s": 3.99, "transverse_sound_speed_km_per_s": 2.39, "mean_sound_speed_km_per_s": 2.65, "debye_temperature_K": 276, "minimum_lattice_thermal_conductivity_W_per_m_K": 0.6}, "measured": ["Measured on HfS2 (P-3m1): bulk modulus 31.9 GPa.", "Measured on HfS2 (hexagonal, P-3m1): density 6 g/cm³.", "Measured on HfS2 (P-3m1): density 6.03 g/cm³."], "ground_state": {"method": "r²SCAN", "program": "dft", "energy_above_hull_meV_per_atom": 9, "magnetic_order": "none"}, "notes_on_the_results": {"notes": ["The remaining notes are on the crystal's structure and ground state.", "The crystal lies 9 meV per atom above another structure of this formula, one from the Materials Project in space group P-3m1.", "At its size, the gap in r²SCAN is typically 20 to 40% too narrow, by our tests, and can be under half the real one."]}, "run_times": {"this_property": ["r²SCAN relaxation in a fixed cell for the elastic constants, 3 runs (12 atoms, 6×6×6 k-mesh): from 6 s (1 step) to 15 s (3 steps) on 16 vCPUs (AMD EPYC), summing to 34 s."]}}